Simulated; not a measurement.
{"formula": "K2OsO2Br4", "space_group": "I4/mmm", "property": "orbital make-up of the electronic states", "method": {"name": "r²SCAN+rVV10, with Löwdin's projections of the states", "program": "our DFT code", "known_error": "In our tests on 61 crystals, our DFT code and VASP agreed within 0.05 eV on a centre and 1 point on a share nine times in ten, but another choice of orbitals often changes a share by 10 to 60% of itself, and typically moves a centre by 0.1 eV, or by 0.3 for an early metal's d and 0.7 for a metal's p."}, "notes": ["Our DFT code projects the states on free atoms' orbitals, made orthogonal by Löwdin's method, and our own script averages over energy, so counts and shares are approximate.", "A shell's centre is the mean energy of the middle 80% of its filled states, over all its element's atoms, and its marks are the means around their 10% and 90% points. Its count includes its share of the bonds, so a formally empty shell has one too.", "What a shell has below the lowest energy that is counted, as in the 2s bands of N, O and F, is left out, so its count can be short.", "Energies are from the valence-band top, and states are counted down to −12 eV, or −17 for K 3p. A shell may have gaps between its marks, so its centre is a mean and needn't be a level. Weight in a distant band can pull a mark far out, and the centre too.", "The shares of the highest filled and the lowest empty state are means over any states that are degenerate with them. Those within 0.3 eV can differ, since a flatter band nearby can outweigh that state.", "The rest of the states lies in shells that aren't named, such as most elements' outer s, or in no orbital, as between the atoms. Most metals' empty p shells aren't projected on, so their neighbours' counts and shares take in part of that weight.", "These states are calculated without spin–orbit coupling, which would split Br 4p and Os 5d.", "The remaining notes are on the crystal's structure and ground state.", "The gap in r²SCAN+rVV10 is typically 20 to 30% too narrow, by our tests."], "values": {"filled_shells": {"K 3p": {"electrons_per_atom": 6.0, "centre_eV": -12.4, "lower_mark_eV": -12.4, "upper_mark_eV": -12.3}, "Os 5d": {"electrons_per_atom": 5.6, "centre_eV": -4.0, "lower_mark_eV": -5.6, "upper_mark_eV": -0.3}, "O 2p": {"electrons_per_atom": 4.6, "centre_eV": -3.16, "lower_mark_eV": -5.6, "upper_mark_eV": -1.2}, "Br 4p": {"electrons_per_atom": 5.4, "centre_eV": -1.94, "lower_mark_eV": -4.0, "upper_mark_eV": -0.9}}, "shares_within_0.3_eV_of_the_valence_band_top_percent": {"Os 5d": 49, "Br 4p": 49, "the rest": 1}, "shares_within_0.3_eV_of_the_conduction_band_bottom_percent": {"Os 5d": 48, "O 2p": 41, "Br 4p": 8, "the rest": 3}, "shares_of_the_highest_filled_state_percent": {"Br 4p": 50, "Os 5d": 49, "the rest": 1}, "shares_of_the_lowest_empty_state_percent": {"Os 5d": 49, "Br 4p": 44, "the rest": 6}}, "structure": {"cell": {"a": 7.365, "c": 8.572}, "sites": [["K", "4d", 0, 0.5, 0.25], ["Os", "2a", 0, 0, 0], ["O", "4e", 0, 0, 0.2022], ["Br", "8h", 0.2455, 0.2455, 0]], "relaxed_in": "r²SCAN+rVV10", "starting_structure": "a calculated one, made by putting other elements into a structure from the Materials Project or the Crystallography Open Database and relaxing it with the learned potential PET-OMat"}, "ground_state": {"method": "r²SCAN+rVV10", "program": "our DFT code", "energy_above_hull_meV_per_atom": 35, "magnetic_order": "none"}, "notes_on_the_results": {"notes": ["The highest energy at which K 3p holds most of the states is −12.29 eV, and the next band begins 6.30 eV above that."]}, "run_times": {"this_property": ["Our DFT code, r²SCAN+rVV10 single point with density of states (9 atoms, 5×5×5 k-mesh, 11×11×11 k-mesh for the density of states): 17 s on 16 vCPUs (Intel Xeon)."]}}